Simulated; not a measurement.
{"formula": "Sc4CuZn", "space_group": "P4/mmm", "property": "plasma frequency and Fermi velocity", "method": {"name": "r²SCAN", "program": "The DFT code and BoltzTraP2 26.3.1", "known_error": "In our tests on 28 metals, its plasma frequencies missed the measured ones by 13% in the median and were mostly too high, most of all in the magnets Fe and FeSn, at 1.7 and 2.6 times the measured."}, "notes": ["BoltzTraP2 interpolated the bands from 424 irreducible k-points. The sums over the Fermi surface are at 300 K, without spin–orbit coupling. The plasma frequency is Drude's, unscreened. All electrons are taken to have one mean free path λ, which isn't calculated. Correlations that make electrons heavier are left out.", "These are the figures of the magnetic order that is given, and can change much with that order.", "The remaining notes are on the crystal's structure and ground state.", "r²SCAN can give a metal moments that are too large, or that the real one lacks, and can choose the wrong order."], "caution": "The crystal's structure or ground state is in some doubt; see the notes after the results.", "structure": {"cell": {"a": 3.271, "c": 11.327}, "sites": [["Sc", "2g", 0, 0, 0.3471], ["Sc", "2h", 0.5, 0.5, 0.1411], ["Cu", "1a", 0, 0, 0], ["Zn", "1d", 0.5, 0.5, 0.5]], "relaxed_in": "r²SCAN", "starting_structure": "a calculated one from the Alexandria database"}, "values": {"plasma_frequency_eV": 3.09, "rms_fermi_velocity_1e5_m_per_s": 3.01, "resistivity_times_mean_free_path_1e-16_ohm_m2": 17.0, "lowest_plasma_frequency_eV": 2.47, "highest_plasma_frequency_eV": 3.36, "resistivity_times_mean_free_path_along_best_axis_1e-16_ohm_m2": 14.9, "resistivity_times_mean_free_path_along_worst_axis_1e-16_ohm_m2": 24.0, "spin_polarisation_of_current_percent": -20}, "ground_state": {"method": "r²SCAN", "program": "dft", "energy_above_hull_meV_per_atom": 59, "magnetic_order": "ferromagnetic", "kind_of_order_is_decided_in_this_method": false}, "notes_on_the_results": {"notes": ["The plasma frequency is 3.36 eV in the ab plane and 2.47 along c, with a root mean square of 3.09.", "The resistivity times λ is 14.9 × 10⁻¹⁶ Ω m² in the ab plane and 24.0 along c, with a harmonic mean of 17.0.", "The mean plasma frequency is 1.95 eV for the majority spin and 2.40 eV for the minority spin, which add in squares. In these sums the two spins have 0.51 and 0.30 states per eV and atom, with root-mean-square velocities of 2.40 and 3.82 × 10⁵ m/s. With one relaxation time, the current's spin polarisation is 20%, in favour of the minority spin.", "The remaining notes are on the crystal's structure and ground state.", "The magnetic order is undecided, since the lowest states are too close to rank with confidence."]}, "run_times": {"this_property": ["r²SCAN single point with band energies, 5 runs (6 atoms, 1,024 k-points, spin-polarised): from 13 s (bands at 72 k-points) to 27 s (bands at 320 k-points) on 16 vCPUs (AMD EPYC), summing to 1.7 min.", "BoltzTraP2, band interpolation and Boltzmann transport, 3 runs (6 atoms, 13 bands): from 7 s (72 irreducible k-points) to 11 s (424 irreducible k-points) on 4 vCPUs (AMD EPYC), summing to 26 s.", "Together these used 29 vCPU-minutes."]}}